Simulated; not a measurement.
{"material": "Mg2Cu", "space_group": "Fddd (70)", "method": "Plane-wave PAW DFT in our DFT code, on a perfect, fully ordered crystal, which may really be disordered, or stable only at another pressure or temperature. The main method, r²SCAN, relaxed it at 0 K within its space group, and searched its primitive cell for a lower electronic or magnetic state. Its Fermi surface is in r²SCAN, PBEsol, LAK (the meta-GGA of Lebeda, Aschebrock and Kümmel) and HSE06, all from that structure and any moments, with no further search. Spin–orbit coupling is left out unless it's named. The interpolated bands were cut into sheets at a row of energies, for a thermal mean at 295 K, and Chambers's formula was summed over the electrons' semiclassical orbits on them, without magnetic breakdown. Except in any section on phonons, the scattering isn't calculated. Every state is assumed to have either the same mean free path λ or the same relaxation time, whose size then cancels from the weak-field Hall coefficient. In r²SCAN, PBEsol, LAK and HSE06 the sheets are the program's coarser ones, since the run with the usual ones failed. The Hall tensors for assumed scattering in r²SCAN, PBEsol, LAK and HSE06, at 295 K, and any bands' parts of them, come instead from further runs, in which our own code summed the weak-field limit of Chambers's formula over the sheets' triangles, with no orbits. Those sheets were cut at the usual accuracy, though in r²SCAN, PBEsol, LAK and HSE06 without the program's optional refinement.", "definitions": "The Hall tensor R is that of E = (R B) × J, and is negative for electrons. Its mean is a third of its trace. The Hall density is 1/|eR|, from that mean, and counts the carriers only for a single round pocket. ρλ is the resistivity times an equal path, and its mean is that of the mean conductivity. The Hall mobility is the size of the mean R over the mean resistivity, so in an anisotropic metal it mixes directions. It's left out where the anisotropy is extreme, or puts it above the mobility for every choice of axes. The ballistic conductance is per area of the named plane. x lies along a, y in the plane of a and b, and z at right angles to both.", "tests": "Our tests, as shares of a Hall tensor's largest component (or of 0.5e-10 m³/C, if that is more), for assumed scattering: in the main method, finer meshes and sheets moved about 4,000 metals' tensors at 0 K by a median 0.3%, about one in 100 by over 10%, and the worst by 56%. Our own sum over the triangles stands in for the orbits where the usual sheets failed, where ρλ differs over tenfold between directions, or where the tensors at 0 and 295 K lie very far apart. In PBEsol, VASP with BoltzTraP2 repeated 131 cells of up to 8 atoms within a median 2.5% for equal paths and 5% for equal times, though a tenth were over about 20% off, and the worst 73%. The finer settings moved the mean transverse magnetoresistance at 100 T nm by a median 0.3% of itself and up to 20%, where it's over 0.001%. HSE06's k-mesh is twice as coarse as the others', and neither it nor the phonons' meshes were tested.", "lab_check": "Our Hall coefficients missed their lab check, which was fixed beforehand for equal paths. In 15 nonmagnetic compounds at room temperature, two of them silicides and none an aluminide, the main method's differed from the measured ones by a median 59%, with one sign wrong, and 5 of 14 elements' signs were wrong too. For equal times the compounds' differed by 57%, with no sign wrong. With the phonons' own scattering they differed by 39%, with no sign wrong, in the 14 that gave a value. Most of the measurements are of films or were read off figures, and three doubtful ones were left out. Other studies of three of our worst misses, which we looked for only afterwards, differ from those used by up to tenfold and lie nearer to ours, so these figures may overstate our errors up to twofold.", "doubts": ["Some of these results are doubtful; see the notes after them."], "with_the_phonons'_scattering": "Its phonons weren't calculated, so its stability is unchecked too.", "Hall_coefficient_at_295_K_for_assumed_scattering_1e-10_m3_C": {"r²SCAN": {"equal_mean_free_paths": {"field along a": 1.5, "field along b": 1.33, "field along c": -3.7, "mean": -0.288}, "equal_relaxation_times": {"field along a": 0.297, "field along b": 0.172, "field along c": -2.18, "mean": -0.571}}, "PBEsol": {"equal_mean_free_paths": {"field along a": 1.25, "field along b": 0.663, "field along c": -3.26, "mean": -0.45}, "equal_relaxation_times": {"field along a": 0.125, "field along b": -0.561, "field along c": -2.14, "mean": -0.859}}, "LAK": {"equal_mean_free_paths": {"field along a": 1.24, "field along b": 1.53, "field along c": -3.87, "mean": -0.366}, "equal_relaxation_times": {"field along a": -0.157, "field along b": 0.229, "field along c": -2.15, "mean": -0.693}}, "HSE06": {"equal_mean_free_paths": {"field along a": 1.37, "field along b": 1.09, "field along c": -3.45, "mean": -0.332}, "equal_relaxation_times": {"field along a": 0.046, "field along b": -0.495, "field along c": -2.32, "mean": -0.922}}}, "its_mean_for_equal_paths": {"sign": "All 4 methods with a value have it negative, though they share that assumption.", "range_across_methods_1e-10_m3_C": 0.162, "as_percent_of_their_mean_size": 45.0}, "from_that_mean": {"PBEsol": {"sign": "as of electrons", "Hall_density_1e22_per_cm3": 13.9, "Hall_density_per_atom": 2.46, "Hall_mobility_for_each_nm_of_path_cm2_V_s": 0.341}}, "by_band_in_r²SCAN_for_equal_paths": {"about": "The bands near the Fermi level, upwards in energy, but for those with next to no part. Two that a screw axis sticks together on a face of the zone count as one.", "bands": [{"percent_of_the_conductivity": 6.6, "part_of_the_mean_Hall_coefficient_1e-10_m3_C": 1.55}, {"percent_of_the_conductivity": 39.5, "part_of_the_mean_Hall_coefficient_1e-10_m3_C": 3.04}, {"percent_of_the_conductivity": 43.4, "part_of_the_mean_Hall_coefficient_1e-10_m3_C": -2.59}, {"percent_of_the_conductivity": 10.4, "part_of_the_mean_Hall_coefficient_1e-10_m3_C": -2.26}, {"percent_of_the_conductivity": 0.1, "part_of_the_mean_Hall_coefficient_1e-10_m3_C": -0.027}]}, "magnetoresistance": {"about": "The rise of the resistivity in a field, in % and to no finer than 0.001, for equal paths. It depends only on the field times the path. A mean is over fields and currents along x, y and z. These values have no lab check.", "transverse_mean": {"r²SCAN": {"100 T nm": 4.1, "1000 T nm": 87.0}, "PBEsol": {"100 T nm": 4.4, "1000 T nm": 89.0}, "LAK": {"100 T nm": 4.1, "1000 T nm": 87.0}, "HSE06": {"100 T nm": 4.3, "1000 T nm": 87.0}}, "longitudinal_mean": {"r²SCAN": {"100 T nm": 1.9, "1000 T nm": 32.0}, "PBEsol": {"100 T nm": 2.2, "1000 T nm": 34.0}, "LAK": {"100 T nm": 2.0, "1000 T nm": 31.0}, "HSE06": {"100 T nm": 2.1, "1000 T nm": 32.0}}, "in_r²SCAN_at_100_T_nm": {"field along x": {"current along x": 1.4, "current along y": 3.6, "current along z": 4.1}, "field along y": {"current along x": 4.4, "current along y": 2.1, "current along z": 5.6}, "field along z": {"current along x": 3.7, "current along y": 3.2, "current along z": 2.3}}}, "Fermi_surface": {"r²SCAN": {"rho_lambda_1e-16_ohm_m2": {"along a": 12.1, "along b": 13.9, "along c": 17.2, "mean": 14.1}, "mean_speed_1e5_m_s": 9.37, "ballistic_conductance_1e15_S_m2": {"(001)": 0.477, "(100)": 0.59, "(010)": 0.533, "(110)": 0.568, "(101)": 0.584, "(011)": 0.518, "(111)": 0.562}}, "PBEsol": {"rho_lambda_1e-16_ohm_m2": {"along a": 11.5, "along b": 12.9, "along c": 15.9, "mean": 13.2}, "mean_speed_1e5_m_s": 9.18, "ballistic_conductance_1e15_S_m2": {"(001)": 0.511, "(100)": 0.624, "(010)": 0.575, "(110)": 0.601, "(101)": 0.618, "(011)": 0.557, "(111)": 0.596}}, "LAK": {"rho_lambda_1e-16_ohm_m2": {"along a": 12.2, "along b": 14.4, "along c": 17.6, "mean": 14.4}, "mean_speed_1e5_m_s": 9.32, "ballistic_conductance_1e15_S_m2": {"(001)": 0.468, "(100)": 0.58, "(010)": 0.518, "(110)": 0.558, "(101)": 0.575, "(011)": 0.503, "(111)": 0.552}}, "HSE06": {"rho_lambda_1e-16_ohm_m2": {"along a": 11.9, "along b": 14.2, "along c": 16.8, "mean": 14.0}, "mean_speed_1e5_m_s": 10.8, "ballistic_conductance_1e15_S_m2": {"(001)": 0.487, "(100)": 0.596, "(010)": 0.529, "(110)": 0.574, "(101)": 0.591, "(011)": 0.514, "(111)": 0.567}}}, "at_0_K": {"Hall_coefficient_1e-10_m3_C": {"r²SCAN": {"equal_mean_free_paths": {"field along a": 1.61, "field along b": 1.31, "field along c": -3.75, "mean": -0.278}, "equal_relaxation_times": {"field along a": 0.438, "field along b": 0.185, "field along c": -2.17, "mean": -0.515}}}, "largest_change_of_a_component_with_finer_meshes_and_sheets_in_r²SCAN": {"equal_mean_free_paths": {"1e-10_m3_C": 0.003, "percent_of_the_largest_component": 0.1}, "equal_relaxation_times": {"1e-10_m3_C": 0.005, "percent_of_the_largest_component": 0.2}}}, "copper_calculated_likewise": {"Hall_coefficient_at_295_K_1e-10_m3_C": {"with_the_phonons'_scattering": {"r²SCAN": -0.399, "PBEsol": -0.389, "RPBE": -0.477}, "equal_mean_free_paths": {"r²SCAN": -0.357, "PBEsol": -0.358, "LAK": -0.35, "HSE06": -0.375}, "equal_relaxation_times": {"r²SCAN": -0.452, "PBEsol": -0.453, "LAK": -0.444, "HSE06": -0.472}}, "transverse_magnetoresistance_at_100_T_nm_percent": {"r²SCAN": 0.027, "PBEsol": 0.027, "LAK": 0.027, "HSE06": 0.028}}, "structure_in_r²SCAN": {"conventional_cell": {"lengths_A": [5.2295, 8.9489, 18.1942], "angles_deg": [90.0, 90.0, 90.0]}, "primitive_vectors_A": [[0.0, 4.4744, 9.0971], [2.6148, 0.0, 9.0971], [2.6148, 4.4744, 0.0]], "fractional_sites": [["Mg", 0.9159, 0.5841, 0.9159], ["Mg", 0.5841, 0.9159, 0.5841], ["Mg", 0.3341, 0.6659, 0.3341], ["Mg", 0.6659, 0.3341, 0.6659], ["Mg", 0.1663, 0.1663, 0.3337], ["Mg", 0.3337, 0.3337, 0.1663], ["Mg", 0.0837, 0.0837, 0.9163], ["Mg", 0.9163, 0.9163, 0.0837], ["Cu", 0.8766, 0.8766, 0.6234], ["Cu", 0.6234, 0.6234, 0.8766], ["Cu", 0.3734, 0.3734, 0.6266], ["Cu", 0.6266, 0.6266, 0.3734]]}, "notes_on_the_results": {"doubts": ["In HSE06 the program warned of a possible lower state, with a gap or unpaired spins, though true metals can get that warning too. None was searched for.", "In r²SCAN its bands' parts of the mean Hall coefficient for equal paths nearly cancel, so unequal scattering could change even its sign."]}, "run_times": ["r²SCAN relaxation of the crystal, with a search for lower electronic states, in our DFT code (12 atoms): 183 s on 32 vCPUs (AMD EPYC).", "r²SCAN Fermi sheets at 295 K, with their orbits in a magnetic field, in our DFT code, in which at least one calculation stopped for want of memory: 75 s on 16 vCPUs (AMD EPYC).", "r²SCAN Fermi sheets at 295 K, with their orbits in a magnetic field, in our DFT code (12 atoms): 105 s on 16 vCPUs (AMD EPYC).", "r²SCAN Fermi sheets at 0 K, with their orbits in a magnetic field, in our DFT code, 2 runs (12 atoms): 72 to 219 s each on 16 vCPUs (AMD EPYC, Intel Xeon).", "PBEsol Fermi sheets at 295 K, with their orbits in a magnetic field, in our DFT code, in which at least one calculation stopped for want of memory: 233 s on 16 vCPUs (Intel Xeon).", "PBEsol Fermi sheets at 295 K, with their orbits in a magnetic field, in our DFT code (12 atoms): 199 s on 16 vCPUs (Intel Xeon).", "LAK Fermi sheets at 295 K, with their orbits in a magnetic field, in our DFT code, in which at least one calculation stopped for want of memory: 83 s on 16 vCPUs (AMD EPYC).", "LAK Fermi sheets at 295 K, with their orbits in a magnetic field, in our DFT code (12 atoms): 78 s on 16 vCPUs (AMD EPYC).", "HSE06 Fermi sheets at 295 K, with their orbits in a magnetic field, in our DFT code, in which at least one calculation stopped for want of memory: 704 s on 16 vCPUs (AMD EPYC 9755).", "HSE06 Fermi sheets at 295 K, with their orbits in a magnetic field, in our DFT code (12 atoms): 223 s on 16 vCPUs (AMD EPYC).", "r²SCAN Fermi sheets at 295 K, for the sum over their triangles, in our DFT code (12 atoms): 91 s on 16 vCPUs (AMD EPYC).", "PBEsol Fermi sheets at 295 K, for the sum over their triangles, in our DFT code, in which at least one calculation stopped for want of memory: 255 s on 16 vCPUs (Intel Xeon).", "PBEsol Fermi sheets at 295 K, for the sum over their triangles, in our DFT code (12 atoms): 134 s on 32 vCPUs (AMD EPYC).", "LAK Fermi sheets at 295 K, for the sum over their triangles, in our DFT code (12 atoms): 238 s on 16 vCPUs (Intel Xeon).", "HSE06 Fermi sheets at 295 K, for the sum over their triangles, in our DFT code, in which at least one calculation stopped for want of memory: 778 s on 16 vCPUs (AMD EPYC).", "HSE06 Fermi sheets at 295 K, for the sum over their triangles, in our DFT code (12 atoms): 186 s on 32 vCPUs (AMD EPYC)."]}